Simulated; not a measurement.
{"formula": "Y5AsTe5", "space_group": "C2/m", "property": "electric field gradients and quadrupole couplings", "method": {"name": "r²SCAN+rVV10", "program": "dft", "known_error": "In our tests on 74 crystals, 83 quadrupole couplings of various elements lay typically 10% from the measured ones, and within 25% four times in five, though small ones can be far off."}, "notes": ["The gradients are for atoms at rest. Vzz is the tensor's principal value of largest size. A coupling is the size of eQVzz/h, for the isotope's tabulated quadrupole moment Q (Stone, IAEA, INDC(NDS)-0833, 2021). A site's number counts its element's sites in the structure's order.", "Spin–orbit coupling is left out, which can move the gradients at and beside Te. In our tests it moved some heavy elements' by next to nothing, and Bi's in Bi₂Se₃ by over half."], "caution": "Some of these results are doubtful; see the notes after them.", "structure": {"cell": {"a": 13.554, "b": 6.076, "c": 8.534, "beta": 108.67}, "sites": [["Y", "2a", 0, 0, 0], ["Y", "4i", 0.3424, 0, 0.16], ["Y", "4i", 0.3438, 0, 0.6815], ["As", "2b", 0, 0.5, 0], ["Te", "2d", 0, 0.5, 0.5], ["Te", "4i", 0.1694, 0, 0.337], ["Te", "4i", 0.1635, 0, 0.824]], "relaxed_in": "r²SCAN+rVV10", "starting_structure": "a guess, made by putting other elements into a known structure and scaling its cell"}, "values": {"sites": {"Y1": {"Vzz_1e21_V_per_m2": 0.85, "asymmetry": 0.34}, "Y2": {"Vzz_1e21_V_per_m2": 2.5, "asymmetry": 0.41}, "Y3": {"Vzz_1e21_V_per_m2": -1.35, "asymmetry": 0.92}, "As": {"Vzz_1e21_V_per_m2": 4.93, "asymmetry": 0.2, "Vzz_axis": "along b (towards a neighbouring Y)", "isotope": "75As", "quadrupole_coupling_size_MHz": 37.1, "highest_NQR_line_MHz": 18.7}, "Te1": {"Vzz_1e21_V_per_m2": -8.7, "asymmetry": 0.34}, "Te2": {"Vzz_1e21_V_per_m2": 2.49, "asymmetry": 0.8}, "Te3": {"Vzz_1e21_V_per_m2": -3.04, "asymmetry": 0.01}}}, "ground_state": {"method": "r²SCAN+rVV10", "program": "dft", "energy_above_hull_meV_per_atom": 17, "magnetic_order": "none"}, "notes_on_the_results": {"notes": ["By Löwdin's projections, As's p orbital along the axis of Vzz holds 1.34 electrons, and the two across it 1.37 each on average. These counts move charge from anions to cations, so they compare only between sites with like neighbours, and to about 0.03 electron. In our tests an imbalance of under 0.2 electron followed the gradient poorly.", "At Y1, Y2, Y3, Te1, Te2 and Te3, a coarser mesh of k-points may change the gradient by up to a quarter, or by 0.04 × 10²¹ V/m² where it is small.", "Where the asymmetry is near 1, Vzz's sign and axis say little."]}, "run_times": {"this_property": ["r²SCAN+rVV10 single point with electric field gradients, 2 runs (11 atoms): 15 s (288 k-points) and 26 s (576 k-points) on 16 vCPUs (AMD EPYC).", "r²SCAN+rVV10 single point (11 atoms, 288 k-points): 23 s on 16 vCPUs (AMD EPYC).", "Together these used 17 vCPU-minutes."]}}